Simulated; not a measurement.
{"formula": "Ba2GaSn", "space_group": "P2_1/m", "property": "electric field gradients and quadrupole couplings", "method": {"name": "r²SCAN", "program": "dft", "known_error": "In our tests on 74 crystals, none a known magnet or with a U, 83 quadrupole couplings lay typically 10% from the measured ones, but small ones can be far off, and in four salts with nearly degenerate d orbitals Fe's Mössbauer splittings were mostly 1.6 to 3 times too large."}, "notes": ["The gradients are for atoms at rest. Vzz is the tensor's principal value of largest size. A coupling is the size of eQVzz/h, for the isotope's tabulated quadrupole moment Q (Stone, IAEA, INDC(NDS)-0833, 2021). A site's number counts its element's sites in the structure's order.", "Spin–orbit coupling is left out, which can move the gradients at and beside Sn. In our tests it moved some heavy elements' by next to nothing, and Bi's in Bi₂Se₃ by over half.", "The gradients are those of the magnetic state, whose order, uneven filling of the orbitals or slight distortion can give a site a gradient or an asymmetry that the structure's symmetry forbids. Where it makes a site's atoms differ, the largest is given. An NQR line leaves out the hyperfine field of that order, which would split it.", "The remaining notes are on the crystal's structure and ground state.", "r²SCAN can choose the wrong magnetic order, or give one to a crystal that really has none."], "caution": "Some of these results are doubtful; see the notes after them.", "structure": {"cell": {"a": 6.914, "b": 4.609, "c": 10.033, "beta": 107.89}, "sites": [["Ba", "2e", 0.2026, 0.25, 0.425], ["Ba", "2e", 0.712, 0.25, 0.9365], ["Ga", "2e", 0.1537, 0.25, 0.7836], ["Sn", "2e", 0.6481, 0.25, 0.2832]], "relaxed_in": "r²SCAN", "starting_structure": "a calculated one from the Alexandria database"}, "values": {"sites": {"Ba1": {"Vzz_1e21_V_per_m2": -1.68, "asymmetry": 0.11, "isotope": "137Ba", "quadrupole_coupling_size_MHz": 9.57, "highest_NQR_line_MHz": 4.8}, "Ba2": {"Vzz_1e21_V_per_m2": 1.75, "asymmetry": 0.76, "isotope": "137Ba", "quadrupole_coupling_size_MHz": 9.97, "highest_NQR_line_MHz": 5.44}, "Ga": {"Vzz_1e21_V_per_m2": -2.91, "asymmetry": 0.5, "Vzz_axis": "at 54° to its shortest bond (to Sn)", "isotope": "69Ga", "quadrupole_coupling_size_MHz": 12.0, "highest_NQR_line_MHz": 6.26}, "Sn": {"Vzz_1e21_V_per_m2": -10.4, "asymmetry": 0.91}}}, "ground_state": {"method": "r²SCAN", "program": "dft", "energy_above_hull_meV_per_atom": 45, "magnetic_order": "antiferromagnetic"}, "notes_on_the_results": {"notes": ["By Löwdin's projections, Ga's p orbital along the axis of Vzz holds 0.83 electrons, and the two across it 0.70 each on average. These counts move charge from anions to cations, so they compare only between sites with like neighbours, and to about 0.03 electron. In our tests an imbalance of under 0.2 electron followed the gradient poorly.", "Where the asymmetry is near 1, Vzz's sign and axis say little.", "The remaining notes are on the crystal's structure and ground state.", "In r²SCAN, a gap as narrow as this crystal's is often half the real one, or less."]}, "run_times": {"this_property": ["r²SCAN single point with electric field gradients (8 atoms, 140 k-points, spin-polarised): 30 s on 16 vCPUs (AMD EPYC).", "r²SCAN single point (8 atoms, 140 k-points, spin-polarised): 69 s on 16 vCPUs (AMD EPYC).", "Together these used 26 vCPU-minutes."]}}